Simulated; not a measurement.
{"series": "on α-cristobalite SiO₂(101) with 4.9 single silanols per nm²: first MnL₂ binds at O–H and loses L as HL; and in this step N₂H₄ replaces the grafted group's L with NHNH₂, releasing HL", "what_changes": "the ligand L", "about": "These values are gathered from the members' own records, and the series may have further members that aren't given here. A pair of members is compared in the methods that have both. The methods disagree on it if two put it in opposite orders, each by more than any stated margin, and it's otherwise too close to tell if one is within that margin. Signs are counted likewise. A percentage is null where the mean size is within the margin. Agreement between methods doesn't show that they're right.", "quantities": [{"quantity": "the barrier from the lowest earlier minimum on the surface to the saddle, in eV", "methods_and_checks": ["Plane-wave PAW DFT on slabs in the DFT code, with no zero-point terms. A learned potential proposed the structures, r²SCAN+rVV10 converged them, and any other method is a single point on those. This sort of step missed our check against measurements. Against 4 measured apparent activation energies, of silanes with silica's OH and of water with Al–CH₃, with zero-point terms added, r²SCAN+rVV10 was off by 0.27 eV on average (31% of their mean size), and too low in 2. On the same structures the error was 0.26 eV (30%) in HSE06-D3(BJ), 0.28 eV (33%) in rev-vdW-DF2, 0.48 eV (56%) in RPBE. Of 5 differences over 0.3 eV between those cases, r²SCAN+rVV10 had the right sign in 3, and was off by 0.45 eV (55%) on average. One reference was measured in supercritical CO₂, and one is our slope through two measured rates. No barrier of a metal precursor, or on a nitride, was checked. As a rough test of energies, one molecule's ligand exchanges in r²SCAN+rVV10 released this share of a whole cycle's measured heat, which includes the film's condensation: 72% for Al₂O₃. RPBE has no dispersion term, so can put a state that dispersion binds, as it does a large adsorbed molecule, far too high. The methods' agreement is therefore also counted without it."], "members": [{"member": "Cp", "note": "Its own record lists a doubt.", "r²SCAN+rVV10": 1.04, "HSE06-D3(BJ)": 1.1, "rev-vdW-DF2": 0.91, "RPBE": 0.83, "ωB97M-V": 1.36}, {"member": "EtCp", "note": "Its own record lists a doubt.", "r²SCAN+rVV10": 1.01, "HSE06-D3(BJ)": 1.1, "rev-vdW-DF2": 0.91, "RPBE": 0.94, "ωB97M-V": 1.29}, {"member": "iPr-amd", "note": "Its own record lists a doubt.", "r²SCAN+rVV10": 0.7, "HSE06-D3(BJ)": 0.77, "rev-vdW-DF2": 0.62, "RPBE": 0.42, "ωB97M-V": 0.87}], "agreement": {"margin": 0.03, "all methods but RPBE": {"on_each_member's_sign": {"agree": 3, "disagree": 0}, "on_each_pair's_order": {"agree": 2, "disagree": 0, "too_close_to_tell": 1}}, "all methods": {"on_each_member's_sign": {"agree": 3, "disagree": 0}, "on_each_pair's_order": {"agree": 2, "disagree": 1}}, "HSE06-D3(BJ) against r²SCAN+rVV10": {"on_each_member's_sign": {"agree": 3, "disagree": 0}, "on_each_pair's_order": {"agree": 2, "disagree": 0, "too_close_to_tell": 1}, "mean_difference": 0.0733, "mean_absolute_difference_as_percent_of_the_mean_size": 8.0, "mean_absolute_difference_in_changes_between_members_as_percent_of_their_mean_size": 8.8}, "rev-vdW-DF2 against r²SCAN+rVV10": {"on_each_member's_sign": {"agree": 3, "disagree": 0}, "on_each_pair's_order": {"agree": 2, "disagree": 0, "too_close_to_tell": 1}, "mean_difference": -0.103, "mean_absolute_difference_as_percent_of_the_mean_size": 11.3, "mean_absolute_difference_in_changes_between_members_as_percent_of_their_mean_size": 14.7}, "ωB97M-V against r²SCAN+rVV10": {"on_each_member's_sign": {"agree": 3, "disagree": 0}, "on_each_pair's_order": {"agree": 2, "disagree": 0, "too_close_to_tell": 1}, "mean_difference": 0.257, "mean_absolute_difference_as_percent_of_the_mean_size": 28.0, "mean_absolute_difference_in_changes_between_members_as_percent_of_their_mean_size": 44.1}, "RPBE against r²SCAN+rVV10": {"on_each_member's_sign": {"agree": 3, "disagree": 0}, "on_each_pair's_order": {"agree": 2, "disagree": 0, "too_close_to_tell": 1}, "mean_difference": -0.187, "mean_absolute_difference_as_percent_of_the_mean_size": 20.4, "mean_absolute_difference_in_changes_between_members_as_percent_of_their_mean_size": 61.8}}}, {"quantity": "the largest rise on the whole way from the reactants to the products, any desorption included, in eV", "methods_and_checks": ["Plane-wave PAW DFT on slabs in the DFT code, with no zero-point terms. A learned potential proposed the structures, r²SCAN+rVV10 converged them, and any other method is a single point on those. This sort of step missed our check against measurements. Against 4 measured apparent activation energies, of silanes with silica's OH and of water with Al–CH₃, with zero-point terms added, r²SCAN+rVV10 was off by 0.27 eV on average (31% of their mean size), and too low in 2. On the same structures the error was 0.26 eV (30%) in HSE06-D3(BJ), 0.28 eV (33%) in rev-vdW-DF2, 0.48 eV (56%) in RPBE. Of 5 differences over 0.3 eV between those cases, r²SCAN+rVV10 had the right sign in 3, and was off by 0.45 eV (55%) on average. One reference was measured in supercritical CO₂, and one is our slope through two measured rates. No barrier of a metal precursor, or on a nitride, was checked. As a rough test of energies, one molecule's ligand exchanges in r²SCAN+rVV10 released this share of a whole cycle's measured heat, which includes the film's condensation: 72% for Al₂O₃. RPBE has no dispersion term, so can put a state that dispersion binds, as it does a large adsorbed molecule, far too high. The methods' agreement is therefore also counted without it."], "members": [{"member": "Cp", "note": "Other bonds changed too, so its value isn't this step's."}, {"member": "EtCp", "note": "Its own record lists a doubt.", "r²SCAN+rVV10": 1.77, "HSE06-D3(BJ)": 1.77, "rev-vdW-DF2": 1.46, "RPBE": 0.94, "ωB97M-V": 1.88}, {"member": "iPr-amd", "note": "Its own record lists a doubt.", "r²SCAN+rVV10": 1.96, "HSE06-D3(BJ)": 2.0, "rev-vdW-DF2": 1.77, "RPBE": 0.64, "ωB97M-V": 2.0}], "agreement": {"margin": 0.03, "all methods but RPBE": {"on_each_member's_sign": {"agree": 2, "disagree": 0}, "on_each_pair's_order": {"agree": 1, "disagree": 0}}, "all methods": {"on_each_member's_sign": {"agree": 2, "disagree": 0}, "on_each_pair's_order": {"agree": 0, "disagree": 1}}, "HSE06-D3(BJ) against r²SCAN+rVV10": {"on_each_member's_sign": {"agree": 2, "disagree": 0}, "on_each_pair's_order": {"agree": 1, "disagree": 0}, "mean_difference": 0.02, "mean_absolute_difference_as_percent_of_the_mean_size": 1.1, "mean_absolute_difference_in_changes_between_members_as_percent_of_their_mean_size": 21.1}, "rev-vdW-DF2 against r²SCAN+rVV10": {"on_each_member's_sign": {"agree": 2, "disagree": 0}, "on_each_pair's_order": {"agree": 1, "disagree": 0}, "mean_difference": -0.25, "mean_absolute_difference_as_percent_of_the_mean_size": 13.4, "mean_absolute_difference_in_changes_between_members_as_percent_of_their_mean_size": 63.2}, "ωB97M-V against r²SCAN+rVV10": {"on_each_member's_sign": {"agree": 2, "disagree": 0}, "on_each_pair's_order": {"agree": 1, "disagree": 0}, "mean_difference": 0.075, "mean_absolute_difference_as_percent_of_the_mean_size": 4.0, "mean_absolute_difference_in_changes_between_members_as_percent_of_their_mean_size": 36.8}, "RPBE against r²SCAN+rVV10": {"on_each_member's_sign": {"agree": 2, "disagree": 0}, "on_each_pair's_order": {"agree": 0, "disagree": 1}, "mean_difference": -1.07, "mean_absolute_difference_as_percent_of_the_mean_size": 57.6, "mean_absolute_difference_in_changes_between_members_as_percent_of_their_mean_size": 257.9}}}, {"quantity": "the saddle's energy from the gas, in eV", "methods_and_checks": ["Plane-wave PAW DFT on slabs in the DFT code, with no zero-point terms. A learned potential proposed the structures, r²SCAN+rVV10 converged them, and any other method is a single point on those. This sort of step missed our check against measurements. Against 4 measured apparent activation energies, of silanes with silica's OH and of water with Al–CH₃, with zero-point terms added, r²SCAN+rVV10 was off by 0.27 eV on average (31% of their mean size), and too low in 2. On the same structures the error was 0.26 eV (30%) in HSE06-D3(BJ), 0.28 eV (33%) in rev-vdW-DF2, 0.48 eV (56%) in RPBE. Of 5 differences over 0.3 eV between those cases, r²SCAN+rVV10 had the right sign in 3, and was off by 0.45 eV (55%) on average. One reference was measured in supercritical CO₂, and one is our slope through two measured rates. No barrier of a metal precursor, or on a nitride, was checked. As a rough test of energies, one molecule's ligand exchanges in r²SCAN+rVV10 released this share of a whole cycle's measured heat, which includes the film's condensation: 72% for Al₂O₃. RPBE has no dispersion term, so can put a state that dispersion binds, as it does a large adsorbed molecule, far too high. The methods' agreement is therefore also counted without it."], "members": [{"member": "Cp", "note": "Its own record lists a doubt.", "r²SCAN+rVV10": -0.04, "HSE06-D3(BJ)": 0.06, "rev-vdW-DF2": -0.03, "RPBE": 0.55, "ωB97M-V": 0.29}, {"member": "EtCp", "note": "Its own record lists a doubt.", "r²SCAN+rVV10": 0.02, "HSE06-D3(BJ)": 0.2, "rev-vdW-DF2": 0.08, "RPBE": 0.57, "ωB97M-V": 0.37}, {"member": "iPr-amd", "note": "Its own record lists a doubt.", "r²SCAN+rVV10": -0.48, "HSE06-D3(BJ)": -0.37, "rev-vdW-DF2": -0.47, "RPBE": -0.14, "ωB97M-V": -0.26}], "agreement": {"margin": 0.03, "all methods but RPBE": {"on_each_member's_sign": {"agree": 1, "disagree": 1, "too_close_to_tell": 1}, "on_each_pair's_order": {"agree": 3, "disagree": 0}}, "all methods": {"on_each_member's_sign": {"agree": 1, "disagree": 1, "too_close_to_tell": 1}, "on_each_pair's_order": {"agree": 2, "disagree": 0, "too_close_to_tell": 1}}, "HSE06-D3(BJ) against r²SCAN+rVV10": {"on_each_member's_sign": {"agree": 1, "disagree": 1, "too_close_to_tell": 1}, "on_each_pair's_order": {"agree": 3, "disagree": 0}, "mean_difference": 0.13, "mean_absolute_difference_as_percent_of_the_mean_size": 72.2, "mean_absolute_difference_in_changes_between_members_as_percent_of_their_mean_size": 16.0}, "rev-vdW-DF2 against r²SCAN+rVV10": {"on_each_member's_sign": {"agree": 1, "disagree": 0, "too_close_to_tell": 2}, "on_each_pair's_order": {"agree": 3, "disagree": 0}, "mean_difference": 0.0267, "mean_absolute_difference_as_percent_of_the_mean_size": 14.8, "mean_absolute_difference_in_changes_between_members_as_percent_of_their_mean_size": 10.0}, "ωB97M-V against r²SCAN+rVV10": {"on_each_member's_sign": {"agree": 1, "disagree": 1, "too_close_to_tell": 1}, "on_each_pair's_order": {"agree": 3, "disagree": 0}, "mean_difference": 0.3, "mean_absolute_difference_as_percent_of_the_mean_size": 166.7, "mean_absolute_difference_in_changes_between_members_as_percent_of_their_mean_size": 26.0}, "RPBE against r²SCAN+rVV10": {"on_each_member's_sign": {"agree": 1, "disagree": 1, "too_close_to_tell": 1}, "on_each_pair's_order": {"agree": 2, "disagree": 0, "too_close_to_tell": 1}, "mean_difference": 0.493, "mean_absolute_difference_as_percent_of_the_mean_size": 274.1, "mean_absolute_difference_in_changes_between_members_as_percent_of_their_mean_size": 50.0}}}, {"quantity": "the adsorption energy, in eV", "methods_and_checks": ["Plane-wave PAW DFT on slabs in the DFT code, with no zero-point terms. A learned potential proposed the structures, r²SCAN+rVV10 converged them, and any other method is a single point on those. This sort of step missed our check against measurements. Against 4 measured apparent activation energies, of silanes with silica's OH and of water with Al–CH₃, with zero-point terms added, r²SCAN+rVV10 was off by 0.27 eV on average (31% of their mean size), and too low in 2. On the same structures the error was 0.26 eV (30%) in HSE06-D3(BJ), 0.28 eV (33%) in rev-vdW-DF2, 0.48 eV (56%) in RPBE. Of 5 differences over 0.3 eV between those cases, r²SCAN+rVV10 had the right sign in 3, and was off by 0.45 eV (55%) on average. One reference was measured in supercritical CO₂, and one is our slope through two measured rates. No barrier of a metal precursor, or on a nitride, was checked. As a rough test of energies, one molecule's ligand exchanges in r²SCAN+rVV10 released this share of a whole cycle's measured heat, which includes the film's condensation: 72% for Al₂O₃. RPBE has no dispersion term, so can put a state that dispersion binds, as it does a large adsorbed molecule, far too high. The methods' agreement is therefore also counted without it."], "members": [{"member": "Cp", "note": "Its own record lists a doubt.", "r²SCAN+rVV10": -1.08, "HSE06-D3(BJ)": -1.04, "rev-vdW-DF2": -0.94, "RPBE": -0.28, "ωB97M-V": -1.07}, {"member": "EtCp", "note": "Its own record lists a doubt.", "r²SCAN+rVV10": -0.99, "HSE06-D3(BJ)": -0.9, "rev-vdW-DF2": -0.84, "RPBE": -0.38, "ωB97M-V": -0.92}, {"member": "iPr-amd", "note": "Its own record lists a doubt.", "r²SCAN+rVV10": -1.18, "HSE06-D3(BJ)": -1.15, "rev-vdW-DF2": -1.09, "RPBE": -0.56, "ωB97M-V": -1.12}], "agreement": {"margin": 0.03, "all methods but RPBE": {"on_each_member's_sign": {"agree": 3, "disagree": 0}, "on_each_pair's_order": {"agree": 3, "disagree": 0}}, "all methods": {"on_each_member's_sign": {"agree": 3, "disagree": 0}, "on_each_pair's_order": {"agree": 2, "disagree": 1}}, "HSE06-D3(BJ) against r²SCAN+rVV10": {"on_each_member's_sign": {"agree": 3, "disagree": 0}, "on_each_pair's_order": {"agree": 3, "disagree": 0}, "mean_difference": 0.0533, "mean_absolute_difference_as_percent_of_the_mean_size": 4.9, "mean_absolute_difference_in_changes_between_members_as_percent_of_their_mean_size": 31.6}, "rev-vdW-DF2 against r²SCAN+rVV10": {"on_each_member's_sign": {"agree": 3, "disagree": 0}, "on_each_pair's_order": {"agree": 3, "disagree": 0}, "mean_difference": 0.127, "mean_absolute_difference_as_percent_of_the_mean_size": 11.7, "mean_absolute_difference_in_changes_between_members_as_percent_of_their_mean_size": 31.6}, "ωB97M-V against r²SCAN+rVV10": {"on_each_member's_sign": {"agree": 3, "disagree": 0}, "on_each_pair's_order": {"agree": 3, "disagree": 0}, "mean_difference": 0.0467, "mean_absolute_difference_as_percent_of_the_mean_size": 4.3, "mean_absolute_difference_in_changes_between_members_as_percent_of_their_mean_size": 31.6}, "RPBE against r²SCAN+rVV10": {"on_each_member's_sign": {"agree": 3, "disagree": 0}, "on_each_pair's_order": {"agree": 2, "disagree": 1}, "mean_difference": 0.677, "mean_absolute_difference_as_percent_of_the_mean_size": 62.5, "mean_absolute_difference_in_changes_between_members_as_percent_of_their_mean_size": 100.0}}}, {"quantity": "the reaction energy, in eV", "methods_and_checks": ["Plane-wave PAW DFT on slabs in the DFT code, with no zero-point terms. A learned potential proposed the structures, r²SCAN+rVV10 converged them, and any other method is a single point on those. This sort of step missed our check against measurements. Against 4 measured apparent activation energies, of silanes with silica's OH and of water with Al–CH₃, with zero-point terms added, r²SCAN+rVV10 was off by 0.27 eV on average (31% of their mean size), and too low in 2. On the same structures the error was 0.26 eV (30%) in HSE06-D3(BJ), 0.28 eV (33%) in rev-vdW-DF2, 0.48 eV (56%) in RPBE. Of 5 differences over 0.3 eV between those cases, r²SCAN+rVV10 had the right sign in 3, and was off by 0.45 eV (55%) on average. One reference was measured in supercritical CO₂, and one is our slope through two measured rates. No barrier of a metal precursor, or on a nitride, was checked. As a rough test of energies, one molecule's ligand exchanges in r²SCAN+rVV10 released this share of a whole cycle's measured heat, which includes the film's condensation: 72% for Al₂O₃. RPBE has no dispersion term, so can put a state that dispersion binds, as it does a large adsorbed molecule, far too high. The methods' agreement is therefore also counted without it."], "members": [{"member": "Cp", "note": "Its own record lists a doubt.", "r²SCAN+rVV10": 0.95, "HSE06-D3(BJ)": 1.0, "rev-vdW-DF2": 0.78, "RPBE": 0.61, "ωB97M-V": 1.07}, {"member": "EtCp", "note": "Its own record lists a doubt.", "r²SCAN+rVV10": 0.78, "HSE06-D3(BJ)": 0.87, "rev-vdW-DF2": 0.63, "RPBE": 0.27, "ωB97M-V": 0.96}, {"member": "iPr-amd", "note": "Its own record lists a doubt.", "r²SCAN+rVV10": 0.77, "HSE06-D3(BJ)": 0.85, "rev-vdW-DF2": 0.67, "RPBE": 0.08, "ωB97M-V": 0.87}], "agreement": {"margin": 0.03, "all methods but RPBE": {"on_each_member's_sign": {"agree": 3, "disagree": 0}, "on_each_pair's_order": {"agree": 2, "disagree": 1}}, "all methods": {"on_each_member's_sign": {"agree": 3, "disagree": 0}, "on_each_pair's_order": {"agree": 2, "disagree": 1}}, "HSE06-D3(BJ) against r²SCAN+rVV10": {"on_each_member's_sign": {"agree": 3, "disagree": 0}, "on_each_pair's_order": {"agree": 2, "disagree": 0, "too_close_to_tell": 1}, "mean_difference": 0.0733, "mean_absolute_difference_as_percent_of_the_mean_size": 8.8, "mean_absolute_difference_in_changes_between_members_as_percent_of_their_mean_size": 22.2}, "rev-vdW-DF2 against r²SCAN+rVV10": {"on_each_member's_sign": {"agree": 3, "disagree": 0}, "on_each_pair's_order": {"agree": 2, "disagree": 0, "too_close_to_tell": 1}, "mean_difference": -0.14, "mean_absolute_difference_as_percent_of_the_mean_size": 16.8, "mean_absolute_difference_in_changes_between_members_as_percent_of_their_mean_size": 38.9}, "ωB97M-V against r²SCAN+rVV10": {"on_each_member's_sign": {"agree": 3, "disagree": 0}, "on_each_pair's_order": {"agree": 2, "disagree": 0, "too_close_to_tell": 1}, "mean_difference": 0.133, "mean_absolute_difference_as_percent_of_the_mean_size": 16.0, "mean_absolute_difference_in_changes_between_members_as_percent_of_their_mean_size": 44.4}, "RPBE against r²SCAN+rVV10": {"on_each_member's_sign": {"agree": 3, "disagree": 0}, "on_each_pair's_order": {"agree": 2, "disagree": 0, "too_close_to_tell": 1}, "mean_difference": -0.513, "mean_absolute_difference_as_percent_of_the_mean_size": 61.6, "mean_absolute_difference_in_changes_between_members_as_percent_of_their_mean_size": 194.4}}}]}